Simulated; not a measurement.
{"material": "amorphous In₀.₇Si₀.₃O₁N₀.₄₃ on Ge", "family": "amorphous insulators on silicon, germanium and other cubic channels", "design": {"channel": "Ge", "host": "In", "guest": "Si", "share": 0.3, "nitrogen": 0.3}, "what": "one cell of amorphous In₀.₇Si₀.₃O₁N₀.₄₃", "formula": "In35N21O51Si15", "method": "Quenched from the melt with the learned potential PET-MAD, which also gave the vibrations, and relaxed with its cell in r²SCAN (our DFT code). The gap with vibrations is from one snapshot, so its difference from the gap at rest is noisy. A gap is at Γ. It passes over one filled level for every 20 anions, and up to as many empty ones that are spread over fewer than ten atoms. The optical permittivity is from r²SCAN in VASP.", "check_against_measurements": {"summary": "This method failed its check, against internal photoemission from one group on 12 channels and photoemission from seven groups on silicon. Between channels, a change in the insulator's conduction edge over the channel's valence edge was 0.68 eV off (root mean square), where 0.5 was allowed and predicting no change gives 0.70. A change of insulator was 0.69 eV off for electrons, against 0.64, and 0.87 for holes, against 0.92. Without silica, both were about twice as far off as predicting no change. Against internal photoemission, the conduction edges of insulators other than silica lay 0.5 eV too low on silicon, on average, and 0.5 eV too high on germanium. Barriers for holes were 0.7 eV too high on average, and Al₂O₃'s and HfO₂'s on silicon 0.9 to 2.3 eV too high. Nine of the alloy channels weren't compared, SiGe among them. The channel's gap, which the barrier for electrons subtracts, is unchecked, as are the density, the permittivity and the bonds.", "properties": {}}, "caveats": ["By our own rule, a cell is partly crystallised if its cations' strongest Bragg peak is over half a perfect crystal's. Glassy ones have 0.15 to 0.4 of it, and some lie between.", "The hybrid's gaps of these glasses can miss those of real films by about 2 eV either way. Silica's is 9.9 eV against a measured 8.9 (Afanas'ev and Stesmans, 2000)."], "quench_ps": 14.7, "partly_crystallised": false, "density_g_cm3": 5.286, "optical_permittivity_zz": 4.37, "gap_ev": {"r2scan": 1.248, "hse06": 2.103, "dielectric_dependent_pbe0": 2.653, "dielectric_dependent_pbe0_with_vibrations": 2.515}, "cations": {"In": {"anions_around": 4.686, "median_bond_angstrom": 2.155}, "Si": {"anions_around": 4.0, "median_bond_angstrom": 1.652}}, "largest_force_left_ev_angstrom": 0.045, "structure_from_learned_potential": {"lattice_angstrom": [[12.047, 0.0, 0.0], [0.0, 12.047, 0.0], [0.0, 0.0, 12.047]], "sites_fractional": [["Si", 0.8514, 0.233, 0.716], ["O", 0.5943, 0.1747, 0.2429], ["N", 0.9765, 0.6045, 0.5929], ["O", 0.6369, 0.9541, 0.8869], ["N", 0.8153, 0.6576, 0.3854], ["O", 0.651, 0.8342, 0.4119], ["O", 0.0944, 0.5586, 0.0302], ["Si", 0.3813, 0.7469, 0.1829], ["N", 0.5933, 0.9164, 0.1758], ["O", 0.9695, 0.1924, 0.7722], ["O", 0.8583, 0.8699, 0.3417], ["N", 0.7473, 0.4215, 0.4568], ["N", 0.3253, 0.5142, 0.4412], ["N", 0.0101, 0.8086, 0.1337], ["In", 0.1522, 0.813, 0.237], ["O", 0.4133, 0.4294, 0.2508], ["In", 0.4044, 0.1546, 0.2987], ["In", 0.7392, 0.8146, 0.8792], ["Si", 0.2478, 0.7154, 0.8708], ["Si", 0.8386, 0.473, 0.7983], ["O", 0.0881, 0.936, 0.3413], ["In", 0.5172, 0.0102, 0.0561], ["Si", 0.3087, 0.5522, 0.578], ["In", 0.0487, 0.4559, 0.6461], ["In", 0.786, 0.5941, 0.0178], ["Si", 0.0006, 0.9171, 0.6532], ["In", 0.4853, 0.9217, 0.794], ["O", 0.3067, 0.8647, 0.1894], ["N", 0.6226, 0.59, 0.5366], ["In", 0.0756, 0.3084, 0.342], ["In", 0.2543, 0.3027, 0.5457], ["In", 0.2842, 0.1227, 0.7867], ["O", 0.7421, 0.1856, 0.778], ["O", 0.5297, 0.4088, 0.4254], ["Si", 0.617, 0.4429, 0.5208], ["Si", 0.6345, 0.2283, 0.1263], ["In", 0.0048, 0.4513, 0.1264], ["N", 0.1386, 0.4203, 0.2336], ["O", 0.9742, 0.4973, 0.8], ["O", 0.1901, 0.1897, 0.6524], ["In", 0.7492, 0.0839, 0.9278], ["N", 0.0949, 0.6811, 0.3366], ["In", 0.4572, 0.0066, 0.5544], ["N", 0.6097, 0.1554, 0.0085], ["Si", 0.5119, 0.4569, 0.1624], ["O", 0.1222, 0.6985, 0.818], ["In", 0.4905, 0.6518, 0.9532], ["N", 0.8763, 0.7074, 0.9082], ["O", 0.894, 0.2939, 0.3016], ["N", 0.3467, 0.9891, 0.6892], ["In", 0.7581, 0.5065, 0.2991], ["In", 0.808, 0.5844, 0.5441], ["O", 0.6071, 0.3603, 0.6264], ["In", 0.5213, 0.7168, 0.4466], ["In", 0.2837, 0.8302, 0.638], ["N", 0.9203, 0.0538, 0.9409], ["O", 0.4461, 0.5153, 0.0639], ["O", 0.8712, 0.2047, 0.5852], ["O", 0.8404, 0.3661, 0.7147], ["In", 0.1511, 0.2066, 0.0618], ["O", 0.2757, 0.0537, 0.3471], ["O", 0.3359, 0.7835, 0.7951], ["In", 0.0412, 0.7198, 0.9863], ["In", 0.2631, 0.511, 0.0499], ["O", 0.6187, 0.5199, 0.2046], ["O", 0.5493, 0.336, 0.1065], ["O", 0.4443, 0.7652, 0.0671], ["O", 0.9027, 0.8362, 0.6925], ["In", 0.956, 0.6798, 0.7528], ["In", 0.4241, 0.2499, 0.9959], ["O", 0.7892, 0.4538, 0.9196], ["O", 0.9648, 0.0018, 0.5543], ["O", 0.7657, 0.0906, 0.4038], ["O", 0.2242, 0.4533, 0.6371], ["O", 0.2384, 0.6691, 0.575], ["Si", 0.1513, 0.0517, 0.304], ["O", 0.5535, 0.5265, 0.8551], ["O", 0.6595, 0.7254, 0.025], ["In", 0.3929, 0.4583, 0.8037], ["O", 0.7641, 0.268, 0.1327], ["In", 0.7819, 0.2538, 0.4407], ["O", 0.7753, 0.5714, 0.7256], ["O", 0.2676, 0.3327, 0.0281], ["Si", 0.4024, 0.4098, 0.3845], ["O", 0.8854, 0.092, 0.2012], ["O", 0.5798, 0.7619, 0.801], ["O", 0.2097, 0.7981, 0.9771], ["Si", 0.0222, 0.0869, 0.8508], ["N", 0.1367, 0.0551, 0.1553], ["In", 0.0455, 0.156, 0.5657], ["O", 0.3884, 0.13, 0.1221], ["N", 0.1528, 0.1101, 0.9097], ["In", 0.9369, 0.6913, 0.2495], ["N", 0.8672, 0.5469, 0.1655], ["In", 0.251, 0.9639, 0.0375], ["O", 0.1072, 0.8458, 0.6042], ["O", 0.4471, 0.7184, 0.2949], ["N", 0.3149, 0.5938, 0.9036], ["O", 0.5052, 0.0623, 0.407], ["N", 0.4147, 0.2715, 0.8182], ["O", 0.7832, 0.8982, 0.0519], ["O", 0.2813, 0.648, 0.1754], ["O", 0.4381, 0.8278, 0.5478], ["In", 0.9499, 0.9684, 0.0903], ["In", 0.5693, 0.2264, 0.7316], ["In", 0.2146, 0.556, 0.3123], ["In", 0.0792, 0.7074, 0.5027], ["O", 0.0701, 0.334, 0.5208], ["In", 0.6395, 0.0099, 0.3159], ["O", 0.05, 0.9945, 0.7527], ["N", 0.0653, 0.1413, 0.3815], ["Si", 0.8825, 0.2253, 0.1831], ["O", 0.393, 0.9949, 0.9358], ["O", 0.7356, 0.7527, 0.2186], ["Si", 0.6867, 0.8293, 0.1186], ["Si", 0.7582, 0.7816, 0.3516], ["In", 0.5768, 0.6128, 0.7069], ["O", 0.5635, 0.0637, 0.6804], ["N", 0.3402, 0.2854, 0.4016], ["In", 0.925, 0.02, 0.3779], ["N", 0.4207, 0.5447, 0.6559], ["O", 0.9835, 0.2739, 0.1034]]}, "structure_after_r2scan": {"lattice_angstrom": [[11.955, 0.174, 0.033], [0.174, 11.99, 0.075], [0.033, 0.075, 12.166]], "sites_fractional": [["Si", 0.8506, 0.2306, 0.7142], ["O", 0.5944, 0.1771, 0.2437], ["N", 0.9683, 0.6153, 0.5867], ["O", 0.632, 0.9544, 0.8876], ["N", 0.8046, 0.6511, 0.3746], ["O", 0.6596, 0.8404, 0.4181], ["O", 0.0873, 0.5597, 0.033], ["Si", 0.3857, 0.7414, 0.1807], ["N", 0.5959, 0.9213, 0.1834], ["O", 0.9733, 0.191, 0.7657], ["O", 0.8895, 0.8458, 0.4241], ["N", 0.7454, 0.4189, 0.4549], ["N", 0.3226, 0.5112, 0.4405], ["N", 0.0084, 0.8085, 0.1303], ["In", 0.153, 0.804, 0.2286], ["O", 0.4157, 0.4313, 0.2494], ["In", 0.4041, 0.1552, 0.2944], ["In", 0.7304, 0.8117, 0.8927], ["Si", 0.237, 0.7128, 0.8656], ["Si", 0.8344, 0.472, 0.797], ["O", 0.0934, 0.9291, 0.338], ["In", 0.5167, 0.0062, 0.0566], ["Si", 0.3048, 0.5579, 0.5735], ["In", 0.0482, 0.4657, 0.6352], ["In", 0.7824, 0.5897, 0.0212], ["Si", 0.0019, 0.9231, 0.6614], ["In", 0.4839, 0.9218, 0.7933], ["O", 0.3084, 0.8601, 0.1828], ["N", 0.6196, 0.5887, 0.5362], ["In", 0.08, 0.3023, 0.3377], ["In", 0.2578, 0.3102, 0.5426], ["In", 0.2868, 0.1234, 0.7842], ["O", 0.7439, 0.1734, 0.7727], ["O", 0.5301, 0.408, 0.4231], ["Si", 0.6147, 0.442, 0.519], ["Si", 0.6349, 0.2257, 0.1255], ["In", 0.0033, 0.4448, 0.1249], ["N", 0.1404, 0.4177, 0.2304], ["O", 0.9705, 0.4939, 0.7886], ["O", 0.1979, 0.1934, 0.6478], ["In", 0.7516, 0.0798, 0.9304], ["N", 0.0878, 0.6786, 0.3334], ["In", 0.4518, 0.007, 0.5541], ["N", 0.6092, 0.1529, 0.0102], ["Si", 0.5103, 0.4567, 0.1567], ["O", 0.1099, 0.7003, 0.8168], ["In", 0.472, 0.6475, 0.9418], ["N", 0.8691, 0.7029, 0.9078], ["O", 0.8931, 0.2924, 0.3009], ["N", 0.3431, 0.9837, 0.6887], ["In", 0.7519, 0.501, 0.2962], ["In", 0.8042, 0.5797, 0.5375], ["O", 0.6019, 0.3594, 0.624], ["In", 0.5283, 0.7206, 0.4419], ["In", 0.2824, 0.8253, 0.6335], ["N", 0.9263, 0.064, 0.9436], ["O", 0.4395, 0.5134, 0.0601], ["O", 0.8731, 0.2143, 0.583], ["O", 0.8266, 0.3623, 0.7219], ["In", 0.158, 0.203, 0.0604], ["O", 0.2814, 0.0471, 0.3395], ["O", 0.3274, 0.7764, 0.7905], ["In", 0.0321, 0.7215, 0.9829], ["In", 0.2572, 0.5091, 0.0513], ["O", 0.6198, 0.5186, 0.1913], ["O", 0.549, 0.3353, 0.103], ["O", 0.4513, 0.7559, 0.0659], ["O", 0.9018, 0.8462, 0.7003], ["In", 0.9439, 0.6817, 0.7491], ["In", 0.4286, 0.2491, 0.9913], ["O", 0.7908, 0.4545, 0.9203], ["O", 0.9674, 0.0145, 0.5668], ["O", 0.7697, 0.0848, 0.4066], ["O", 0.2232, 0.4577, 0.6362], ["O", 0.2291, 0.6735, 0.5619], ["Si", 0.1547, 0.0458, 0.301], ["O", 0.5448, 0.5188, 0.8511], ["O", 0.6834, 0.737, 0.0582], ["In", 0.384, 0.4557, 0.7964], ["O", 0.7655, 0.2618, 0.1319], ["In", 0.7826, 0.2502, 0.4389], ["O", 0.7689, 0.5722, 0.7247], ["O", 0.2676, 0.3319, 0.0238], ["Si", 0.4029, 0.4089, 0.3811], ["O", 0.8901, 0.0875, 0.21], ["O", 0.5725, 0.7542, 0.8138], ["O", 0.2039, 0.796, 0.9721], ["Si", 0.0272, 0.0895, 0.8515], ["N", 0.1376, 0.0509, 0.1538], ["In", 0.0508, 0.1631, 0.5655], ["O", 0.3876, 0.1325, 0.1194], ["N", 0.158, 0.1114, 0.9086], ["In", 0.9349, 0.6837, 0.2413], ["N", 0.8641, 0.5414, 0.1664], ["In", 0.2494, 0.9577, 0.0319], ["O", 0.1048, 0.8503, 0.6036], ["O", 0.4533, 0.7139, 0.292], ["N", 0.3029, 0.5881, 0.9006], ["O", 0.5053, 0.0696, 0.4123], ["N", 0.4137, 0.2681, 0.8146], ["O", 0.7848, 0.9225, 0.0488], ["O", 0.282, 0.6464, 0.178], ["O", 0.4376, 0.8277, 0.5419], ["In", 0.96, 0.9762, 0.0906], ["In", 0.5709, 0.2227, 0.7284], ["In", 0.2091, 0.5523, 0.3143], ["In", 0.0563, 0.7308, 0.4911], ["O", 0.0733, 0.3401, 0.5142], ["In", 0.639, 0.0124, 0.3216], ["O", 0.0576, 0.9907, 0.7615], ["N", 0.0695, 0.1361, 0.3827], ["Si", 0.8846, 0.2207, 0.1861], ["O", 0.3936, 0.9899, 0.9368], ["O", 0.7876, 0.8205, 0.2399], ["Si", 0.7065, 0.8493, 0.1324], ["Si", 0.7783, 0.7894, 0.3744], ["In", 0.575, 0.6094, 0.7067], ["O", 0.5579, 0.061, 0.6792], ["N", 0.3385, 0.286, 0.3961], ["In", 0.9323, 0.0114, 0.3904], ["N", 0.4148, 0.5526, 0.6551], ["O", 0.9869, 0.2679, 0.1076]]}, "run_times": ["r²SCAN and HSE06 on the channel's crystal in our DFT code (8 atoms): 44 s on 16 vCPUs (Intel Xeon).", "melt, quench and vibrations of the glass with PET-MAD, 6 runs (122 atoms): 1,439 to 3,955 s each on 4 vCPUs (AMD EPYC, Intel Xeon).", "r²SCAN relaxation of the glass in our DFT code, 6 runs (122 atoms): 338 to 1,231 s each on 16 vCPUs (Intel Xeon).", "levels of the glass in our DFT code, once with HSE06 and twice with dielectric-dependent PBE0, 5 runs (122 atoms): 363 to 895 s each on 16 vCPUs (AMD EPYC, Intel Xeon).", "melt and quench of the insulator on the channel with PET-MAD, 10 runs (248 atoms): 619 to 1,505 s each on 16 vCPUs (AMD EPYC, Intel Xeon).", "r²SCAN relaxation of the stack in our DFT code, 10 runs (248 atoms): 288 to 809 s each on 16 vCPUs (AMD EPYC, Intel Xeon)."]}